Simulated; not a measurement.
{"formula": "TlMnSnBr5", "space_group": "C2/c", "property": "magnetic ordering temperature, exchange couplings and magnons", "method": {"name": "r²SCAN+U+rVV10 (U = 1.7 eV on Mn) fit to collinear orders' energies, with a classical Monte Carlo", "program": "The DFT code and UppASD 6.0.2", "known_error": "On oxides and fluorides with a U it was mostly too low, and came within a quarter of the measured ordering temperature for 7 of 9 in our first test but only 1 of 11 in a second, where it gave 0.1 to 2 times the measured one, and it was far too high for a ferromagnetic iodide."}, "notes": ["These values belong to the calculated collinear order, which may well not be the real one, and another order would have others.", "The couplings are from the energies of collinear orders, with the relaxed crystal held. 13 runs were made, in cells of up to 32 atoms. The k-meshes have 8 to 27 points.", "The Curie–Weiss temperature is much rougher than an ordering temperature, and can have the wrong sign where couplings compete.", "With the same couplings, quantum spins S would have mean-field and Curie–Weiss temperatures (S + 1)/S times as large as these classical ones.", "With a U the couplings and magnons may still be too strong. Classical spins order too low, which can hide that in the temperature.", "The values leave out spin–orbit coupling.", "The remaining notes are on the crystal's structure and ground state.", "In our tests on five chlorides and bromides, the gap in r²SCAN with a U was up to 1.5 eV too narrow.", "With spin–orbit coupling a gap in r²SCAN+U+rVV10 is usually too narrow, so it needn't be nearer the real one than the gap without.", "r²SCAN+U+rVV10 can choose the wrong magnetic order, or give one to a crystal that really has none."], "caution": "Some of these results are doubtful; see the notes after them.", "structure": {"cell": {"a": 9.339, "b": 12.698, "c": 10.143, "beta": 112.72}, "sites": [["Tl", "4e", 0, 0.3565, 0.25], ["Mn", "4e", 0, 0.6808, 0.25], ["Sn", "4a", 0, 0, 0], ["Br", "4e", 0, 0.1045, 0.25], ["Br", "8f", 0.133, 0.2099, 0.6253], ["Br", "8f", 0.1751, 0.4304, 0.9567]], "relaxed_in": "r²SCAN+U+rVV10 (U = 1.7 eV on Mn)", "starting_structure": "a calculated one from the Alexandria database"}, "values": {"neel_temperature_K": null}, "ground_state": {"method": "r²SCAN+U+rVV10", "program": "dft", "energy_above_hull_meV_per_atom": 88, "magnetic_order": "antiferromagnetic"}, "notes_on_the_results": {"notes": ["The fit is too poor for any of the figures below to be given as a value. Such a misfit comes from couplings of more than two spins, from orbitals that are filled differently in different orders, or from longer couplings than could be fitted.", "They are fitted to E = −Σ J e·e over pairs of unit vectors, so a positive J favours parallel spins. There are 5 couplings, out to 9.3 Å, which take in those of longer bonds. Of the couplings, 4 are too small to tell from none, and taken as none. The fit misses the energies by 0.58 meV per spin, where those energies span 2.2 meV per spin. The spins are Mn 5.0 μB, by the orders' net moments.", "The chief couplings in meV, each with the first atom's number of such neighbours: Mn–Mn −0.28 (4 at 7.88 Å).", "All of one atom's couplings add up to: Mn −1.14 meV.", "Cooled in UppASD, the model ends in a spiral or canted state, 1.1 meV per spin below this order. In that state the Mn–Mn pairs at 7.88 Å that are parallel in this order have a mean cosine of −1.00. The gain is under twice what the fit misses its own energies by, so it doesn't show which state is really lower.", "In a classical Monte Carlo (UppASD) the cooled state orders at 1.9 K, against 4.4 K in mean field. That state isn't the collinear order that was calculated. In one direction its order has next to no stiffness, since its layers or chains are hardly coupled or since couplings cancel, and a lone layer or chain of such spins never quite orders. So the Monte Carlo's figure is only an estimate: the temperature at which the order spreads across the finite sample that was simulated, or across one of its layers. Whether and where the real crystal orders would depend on its anisotropy and on quantum fluctuations, which are left out. The Curie–Weiss temperature is −4.4 K for these classical spins."]}, "run_times": {"this_property": ["r²SCAN+U+rVV10 single point, 13 runs (spin-polarised): from 7 s (16 atoms, 3×3×3 k-mesh) to 43 s (32 atoms, 12 k-points) on 16 vCPUs (Intel Xeon), summing to 4.2 min.", "UppASD, classical Heisenberg Monte Carlo temperature scan with the model's ground state (2 spins and 4 couplings per cell, supercells of some thousands of spins): 51 s on 16 vCPUs (Intel Xeon).", "Together these used 81 vCPU-minutes."]}}